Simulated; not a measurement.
{"fragment": "CH2OH", "formula": "CH3O", "face": "Mo(110)", "about": "Part of a network of reactions for the thermal atomic layer deposition of Mo on itself. The slab was cut from the crystal at rev-vdW-DF2's lattice (a = 3.149 Å), and is 6.7 Å thick, with its lowest 50% of atoms held. In rev-vdW-DF2's tests of this slab with Cl, CO and an adatom, a finer k-mesh than the energies' moved an energy of adsorption by up to 0.03 eV (1.5%), a wider cell (where the site was the same) by 0.02 eV (0.8%), and more held layers by 0.02 eV (0.9%), where the percentages are of those energies' mean size. ", "method": "Plane-wave PAW DFT. rev-vdW-DF2 made the structures and vibrations, from starts that learned potentials proposed, and r²SCAN+rVV10, optB88-vdW and RPBE are single points on those structures. optB88-vdW is close kin to rev-vdW-DF2, so their agreement shows little, and RPBE has no dispersion, so it binds large fragments too weakly. A star marks what is adsorbed. Each fragment is alone in its cell on a clean face, where a film that grows is crowded and rough. Energies are electronic, with no zero-point energy unless they say so. The slab is Mo64, with its lowest 32 atoms held, in a cell of 1.12 nm² by 22.5 Å, with a dipole correction. Its k-mesh is 2×2 shifted for structures and 3×3 for energies, which are extrapolated from a Gaussian smearing of 0.2 eV. Each energy had a search for lower electronic states. rev-vdW-DF2's also tested for a magnet, and the other methods have spin only where it found one. Free molecules and solids were relaxed in rev-vdW-DF2 too, in cells and meshes of their own, and each method has one cutoff for them and the slab. Atoms count as bonded within 1.22 times the sum of their covalent radii plus 0.1 Å, and hollows of different stacking aren't told apart. Wavenumbers are with the slab held still, so by the reduced mass the stretch of a bond to one of its atoms is too low, by up to about half where that atom is much the lighter.", "search": "The learned potential PET-MAD relaxed 40 starts, which were made by docking it at random sites. It then tried 16 changes to the lowest. Another learned potential relaxed 96 more starts. DFT relaxed 3 of the proposed structures.", "known_errors": ["Against 9 binding energies of H, O and small molecules on Ru, Rh and Ir, derived from measurements, the mean absolute error was 0.33 eV (29% of the mean size) in rev-vdW-DF2, 0.49 (43%) in r²SCAN+rVV10, 0.33 (29%) in optB88-vdW and 0.29 (25%) in RPBE. In rev-vdW-DF2, all of them were too strong. RPBE's error is mostly that of NH₃ and two alkanes, which it binds too weakly or not at all. In rev-vdW-DF2, 7 differences between them of over 0.2 eV (0.61 on average) were 25% off, and 100% had the right sign. So rev-vdW-DF2 missed our pass mark (0.2 eV and 25%, with differences under 50% off and 85% right in sign). Trends between faces are barely tested. No measured case had a halogen, a precursor or a large ligand, or was on Mo or a compound.", "A random 75 early fragments were searched again, about three times as hard and from another seed. In rev-vdW-DF2 that found a state over 0.1 eV lower (3% of a mean formation energy) in 6 of them, by at most 0.8 eV. The larger ones among them had had about 50 to 65 starts on PET-MAD, where later ones have 112."], "formation_energy_eV": {"reaction": "CH4(g) + H2O(g) → CH2OH* + 1.5 H2(g)", "rev-vdW-DF2": 0.48, "r²SCAN+rVV10": 0.46, "optB88-vdW": 0.48, "RPBE": 1.33, "range": "0.87 eV, 127% of their mean size (0.02 eV without RPBE)", "signs": "agree"}, "in_rev-vdW-DF2": {"bonded": "C to 2 Mo; O to 1 Mo", "bonds_to_the_slab_Å": {"C1–Mo(s)": [2.26, 2.4], "O4–Mo(s)": [2.24]}, "own_bonds_Å": {"C1–H2": 1.13, "C1–H3": 1.11, "C1–O4": 1.5, "O4–H5": 0.98}, "bader_charge_e": -0.51, "bader_charges_e": {"C1": -0.08, "H2": 0.01, "H3": 0.05, "O4": -1.05, "H5": 0.56}, "work_function_eV": {"clean": 4.84, "with_it": 4.38}, "d_band_centre_of_the_bonded_atoms_when_clean_eV": -0.21, "largest_move_of_a_slab_atom_Å": 0.08, "wavenumbers_cm-1": "112 155 274 315 356 401 489 750 1031 1173 1202 1313 2671 2896 3542", "poses_and_their_eV_above_it_on_the_structures_mesh": [["C to 2 Mo; O to 1 Mo", 0.0], ["C to 3 Mo; O to 1 Mo", 0.17]], "structure_Å": "C1 0.00 0.00 1.86; H2 0.08 -1.07 2.20; H3 -0.75 0.43 2.55; O4 1.34 0.58 2.21; H5 1.19 1.45 2.65; Mo(s) 0.05 -1.58 0.05; Mo(s) -0.94 0.95 0.04; Mo(s) 1.88 0.96 0.06"}, "run_times": ["a search for a fragment's poses with the learned potential PET-MAD (69 atoms): 102 s on 16 vCPUs (AMD EPYC).", "relaxations with a learned potential, and not DFT (69 atoms): 9 s on one shared H100.", "rev-vdW-DF2 relaxation of a slab, 4 runs (64 to 69 atoms): 29 to 74 s each on 16 vCPUs (AMD EPYC).", "rev-vdW-DF2 single point on a slab, with a search for lower electronic states, 3 runs (64 to 69 atoms): 19 to 296 s each on 16 vCPUs (AMD EPYC).", "r²SCAN+rVV10 single point on a slab, with a search for lower electronic states, 2 runs (64 to 69 atoms): 105 to 123 s each on 16 vCPUs (AMD EPYC).", "optB88-vdW single point on a slab, with a search for lower electronic states, 2 runs (64 to 69 atoms): 37 to 57 s each on 16 vCPUs (AMD EPYC).", "RPBE single point on a slab, with a search for lower electronic states, 2 runs (64 to 69 atoms): 32 to 56 s each on 16 vCPUs (AMD EPYC).", "rev-vdW-DF2 force constants of an adsorbate by finite differences in the DFT code (69 atoms): 553 s on 16 vCPUs (AMD EPYC)."]}